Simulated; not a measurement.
{"formula": "Ca2Pt3O8", "space_group": "R-3m", "property": "point defect", "of": {"defect": "Ca on Pt's site"}, "method": {"name": "r²SCAN supercell at one k-point, searched from several starting structures in PBEsol, corrected for its size, and set against HSE06's band edges", "program": "VASP 6.6.1, with our DFT code for the band edges and the permittivity, and pydefect 0.10.1 for the correction", "known_error": "This sort of defect wasn't checked systematically, but donors' levels deeper than 0.1 eV were 0.4 eV from measured ones on average, and anion vacancies' 0.6 eV; formation energies were 0.5 eV off for Schottky and Frenkel pairs, nearly all in halides, and a like calculation of neutral oxygen vacancies was 0.8 eV off."}, "notes": ["Charges from 0 to −2 were calculated, in a supercell of 78 atoms whose images lie 10.8 Å apart. There, at one mean-value k-point, away from Γ, VASP relaxed eight defect structures with PBEsol, and then, with r²SCAN, the best at each charge that the defect held. A relaxation stops, often at its first step in the second functional, once it is predicted to gain under 4 meV more in the first or 8 meV in the second, and that gain is counted. One that runs out of steps may have up to 50 meV left. The size correction (after Kumagai and Oba) uses a static permittivity of 7.4 to 9.5 by axis.", "The remaining notes are on the crystal's structure and ground state.", "In our tests on compounds of Rh, Ir, Pd, Pt or Au with oxygen or a halogen, the gap in r²SCAN was typically 30 to 50% narrower than HSE06's, which may itself be too wide."], "caution": "Some of these results are doubtful; see the notes after them.", "values": {"host_band_gap_eV": 2.91, "stable_charges": [0, -1, -2], "further_charges_may_be_stable": true, "transition_levels": [{"charges": "0/-1", "above_valence_band_eV": null, "below_conduction_band_eV": null}, {"charges": "-1/-2", "above_valence_band_eV": 1.51, "below_conduction_band_eV": 1.4}], "formation_energy_with_fermi_level_at_valence_band_top_eV": {"0": null, "-1": 3.0, "-2": 4.51}, "formation_energy_with_fermi_level_in_mid_gap_eV": 1.54, "growth_for_these_energies": {"chemical_potentials_from_elements_at_0_K_eV": {"Ca": -6.04, "Pt": -0.53}, "in_equilibrium_with": ["solid CaPtO₃ from the Materials Project", "solid CaPt₃O₆ (structure by analogy)"]}, "unpaired_electrons": {"-1": 1, "-2": 0}}, "structure": {"cell": {"a": 6.223, "c": 15.366}, "sites": [["Ca", "6c", 0, 0, 0.3548], ["Pt", "9d", 0.5, 0, 0.5], ["O", "6c", 0, 0, 0.1045], ["O", "18h", 0.149, 0.851, 0.2377]], "relaxed_in": "r²SCAN", "starting_structure": "a measured one from the Crystallography Open Database"}, "ground_state": {"method": "r²SCAN", "program": "our DFT code", "energy_above_hull_meV_per_atom": 0, "magnetic_order": "none"}, "notes_on_the_results": {"notes": ["Aligned by the mean electrostatic potential, HSE06's valence-band top lies 0.98 eV below r²SCAN's, and its conduction-band bottom 0.56 eV above r²SCAN's, whose gap is 1.37 eV with the supercell's settings. These values leave out spin–orbit coupling, which widens the ground state's gap by 0.06 eV. Unless it is said below, a deep level stays put while those edges move, so its depth changes by that edge's shift.", "The level (0/−1) isn't given: a further hole may well be held like the one before it, but this method can't show how deeply. It isn't known whether the defect can turn positive.", "At a charge of −2, it has 6 O at 2.28 to 2.33 Å, where Pt had 6 O at 2.03 Å. At a charge of −1, with one unpaired electron, it has 6 O at 2.27 to 2.32 Å, where Pt had 6 O at 2.03 Å.", "By these energies the crystal can't form from O₂ at 1000 K and 1 bar (−1.10 eV for O), so the growth that needs the least of that gas is taken, whether or not it is the best.", "The following capture's numbers are only for information, and aren't settled, since its level may in truth be shallow. At a charge of −2 the defect can capture a hole from the valence-band top, which frees 1.51 eV. The atoms then move, by 0.5 amu^½ Å in mass-weighted distance, and give 0.19 eV to phonons, so the emission peaks at 1.32 eV. Of that relaxation, 0.14 eV is the correction for the cell's size, mostly for the ions' polarisation beyond it. The motion and its forces are only those within the cell. They relax too little within the cell for the phonons' energy to be told from noise, but by a classical estimate the band is 0.23 eV wide at half its height at 300 K. As it came, that energy is 60 meV, for a Huang–Rhys factor of 3.1, which is only for information. The two states' parabolas cross 2.3 eV up, which is the classical barrier to capture without light. Any error in HSE06's gap passes into these energies.", "These numbers aren't settled, and are only for information. With the Fermi level at the valence-band top, the formation energy came out at 2.75 eV or less at a charge of 0. A bound isn't a run's energy, but that of the next charge with a weakly bound carrier added.", "With the Fermi level less than 0.66 eV below the conduction-band bottom its energy is below zero, so it would form until it had pushed the Fermi level back.", "The depth of the level (−1/−2) is nearly all the valence-band top's move to HSE06's and the size correction, so it may in truth be shallow. Only the nearest neighbours are listed, so longer bonds may be left out. In such a compound of Pt, HSE06's gap may be too wide as well as too narrow, and the levels' depths err with it. The edges' error also passes into the formation energies of charged states, and of those with a shallow or localised carrier.", "The remaining notes are on the crystal's structure and ground state.", "Learned potentials relaxed some other structures of this formula and put them higher, and DFT didn't calculate them, so one may still be lower."]}, "run_times": {"this_property": ["Our DFT code, r²SCAN single point (13 atoms, 4×4×4 k-mesh): 6 s on 4 vCPUs (AMD EPYC).", "Our DFT code, HSE06 single point with band energies (13 atoms, 108 k-points, bands at 2 k-points): 61 s on 16 vCPUs (AMD EPYC).", "Our DFT code, r²SCAN single point with band energies (13 atoms, 5×5×5 k-mesh, bands at 4 k-points): 7 s on 4 vCPUs (AMD EPYC).", "Our DFT code, r²SCAN DFPT Γ-point phonons, permittivity and Born charges with their ground state (13 atoms, 108 k-points, further k-points of its own for the field's response): 32 s on 16 vCPUs (AMD EPYC).", "pydefect, finite-size charge corrections, 16 runs: 2 to 5 s each on 4 vCPUs (AMD EPYC), summing to 39 s.", "Its runs, timed or not, include those on the perfect crystal, and any on an element, but not those behind its hull of competing phases."]}}